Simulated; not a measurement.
{"formula": "CsKSeO3", "space_group": "P-3m1", "property": "spin–orbit splittings at the band edges", "method": {"name": "r²SCAN with spin–orbit coupling", "program": "dft", "known_error": "In our tests on 11 semiconductors with no atom heavier than tellurium, r²SCAN's split-off energies were typically 5% under the measured ones (in Carrier and Wei, arXiv:cond-mat/0403409), while its gaps are usually too narrow, and its spin splittings have had only one test against measurement (Sakano et al., arXiv:1205.3005)."}, "notes": ["The bands, and so the gap, were made self-consistent with spin–orbit coupling, with no atom moved.", "The crystal has an inversion, which with time reversal keeps every level twofold, so no band's spins are split.", "The remaining notes are on the crystal's structure and ground state.", "The gap in r²SCAN is typically 20 to 30% too narrow, by our tests."], "structure": {"cell": {"a": 6.283, "c": 7.406}, "sites": [["Cs", "2d", "1/3", "2/3", 0.1548], ["K", "1a", 0, 0, 0], ["K", "1b", 0, 0, 0.5], ["Se", "2d", "1/3", "2/3", 0.6659], ["O", "6i", 0.1914, 0.8086, 0.762]], "relaxed_in": "r²SCAN", "starting_structure": "a calculated one, made by putting other elements into a structure from the Materials Project or the Crystallography Open Database and relaxing it with the learned potential PET-OMat"}, "values": {"r²SCAN_gap_without_the_coupling_eV": 4.65, "r²SCAN_gap_with_the_coupling_eV": 4.65, "valence_top_at": "A", "conduction_bottom_at": "K", "valence_spin_splitting_meV": 0, "valence_spin_splitting_coefficient_α_eV_Å": 0, "conduction_spin_splitting_meV": 0, "conduction_spin_splitting_coefficient_α_eV_Å": 0}, "ground_state": {"method": "r²SCAN", "program": "dft", "energy_above_hull_meV_per_atom": 0, "magnetic_order": "none"}, "notes_on_the_results": {"notes": ["Without the coupling, neither edge is a threefold level that lies clear of the other bands, so no split-off energy is given."]}, "run_times": {"this_property": ["r²SCAN+SOC single point with band energies (12 atoms, 36 k-points, with a search for the band edges over many further k-points): 11 s on 16 vCPUs (Intel Xeon)."]}}